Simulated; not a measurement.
{"formula": "ScAl3", "space_group": "Pm-3m", "property": "the bulk modulus, at the volume where the RPA's energy is least", "method": {"name": "the RPA on the bulk modulus, starting from the crystal as relaxed in r²SCAN", "program": "VASP 6.6.1; our DFT code", "by_quantity": ["bulk modulus: RPA"], "in_general": "Exact exchange plus correlation in the random-phase approximation (RPA), on r²SCAN's orbitals, at five volumes, without vibrations. The ground state's own method gives the curve's shape. Against measurements listed by Goldzak et al. (2022) and Levämäki et al. (2014), it missed on average by 2% for seven simple insulators, 4% for ten nonmagnetic transition metals and 7% for five soft metals. r²SCAN missed by 3, 8 and 6%. VASP gives the exchange and correlation energies, or our DFT code for a soft metal, and in a check the other repeats them. Our own scripts choose the cells, combine and extrapolate the runs, and fit the curve.", "caveats": ["The correlation of the outer core of aluminium is left out. In our earlier tests, on PBE's orbitals, that left the volume too large by 0.7% in AlP, 1.1% in AlN and 2.5% in AlAs, and the error allows for it.", "The error is judged from the energies' scatter and their changes with the settings, and from the error of the volume, on which a modulus depends steeply. It leaves out the RPA's own error."]}, "notes": ["VASP calculated the energy by the RPA, with exact exchange, on r²SCAN's orbitals, at 13.96, 15.43, 17.05, 18.85 and 20.83 Å³ per atom.", "The correlation of the outer core of aluminium is left out. In our earlier tests, on PBE's orbitals, that left the volume too large by 0.7% in AlP, 1.1% in AlN and 2.5% in AlAs, and the error allows for it.", "The error is judged from the energies' scatter and their changes with the settings, and from the error of the volume, on which a modulus depends steeply. It leaves out the RPA's own error. The calculations went as far as 125 k-points."], "values": {"bulk_modulus_by_the_RPA_in_GPa": 93}, "structure": {"cell": {"a": 4.086}, "sites": [["Sc", "1a", 0, 0, 0], ["Al", "3c", 0, 0.5, 0.5]], "relaxed_in": "r²SCAN", "starting_structure": "a calculated one from the Materials Project"}, "notes_on_the_results": {"notes": ["Bulk modulus by the RPA: 93 ± 11 GPa, at zero pressure and without vibrations. That is at 17.27 Å³ per atom, where its energy is least.", "From the same cells r²SCAN gives 94 GPa, at its own 17.05 Å³ per atom, and 90 at the RPA's volume. The two methods' own moduli differ by no more than the error, so this doesn't settle which is the larger.", "At those volumes the RPA's energy lies 253, 65, 0, 20 and 153 meV per atom above the lowest of them, and r²SCAN's figures are 228, 54, 0, 47 and 174.", "r²SCAN's curve is scaled and tilted to fit the RPA's energies, which scatter about it by 9.3 meV per atom. The symmetry is kept, so nothing here tests whether the crystal is stable."], "on_the_method": {"uncertainty_of_the_calculation": {"bulk modulus": "10.5 GPa"}}}, "run_times": {"this_calculation": ["Our DFT code, r²SCAN relaxation in a fixed cell, 4 runs (4 atoms, 3,456 k-points, 1 step): 4 to 6 s each on 4 vCPUs (AMD EPYC), summing to 20 s.", "Our DFT code, r²SCAN relaxation in a fixed cell (4 atoms, 3,456 k-points, 1 step): 5 s on 16 vCPUs (AMD EPYC)."]}}